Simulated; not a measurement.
{"formula": "LiNbO3", "space_group": "R3c", "property": "the electronic and static permittivities, Born charges and optical vibrations at Γ", "method": {"name": "the dielectric response, starting from the crystal as relaxed in r²SCANh", "program": "our DFT code", "run_in": "r²SCANh", "as_run": ["Our DFT code calculated the response to a field and the vibrations at Γ by perturbation theory in r²SCANh, for the relaxed crystal. The force constants come from a coarser k-mesh than usual, and are corrected by the change that r²SCAN shows between the two."], "by_quantity": ["birefringence: r²SCANh, of the electrons alone, at long wavelengths; in size", "refractive index: r²SCANh, of the electrons alone, at long wavelengths"], "in_general": "Perturbation theory gives the electronic permittivity and, except in most magnets, the Born charges. Where it can't take the ground state's functional, another stands in. Harmonic vibrations give the ions' part. Against measurements, r²SCAN's electronic permittivity was typically 5% off (HSE06's 2%), at worst 31% high or 66% low, and the top frequency 3%. Across 120 crystals, r²SCAN's static permittivity was typically 4% off below 20, and 21% above. Our DFT code gives the electrons' response and force constants. A repeat uses VASP. Our own scripts take slopes where runs give only forces or Berry phases, impose symmetry and sum rules, find the modes, and apply Gonze and Lee's formulas."}, "notes": ["Our DFT code calculated the response to a field and the vibrations at Γ by perturbation theory in r²SCANh, for the relaxed crystal. The force constants come from a coarser k-mesh than usual, and are corrected by the change that r²SCAN shows between the two."], "values": {"electronic_permittivity": 4.63, "static_permittivity": 33.8, "refractive_index": 2.153, "birefringence": 0.061, "lowest_optical_vibration_at_Γ_in_cm⁻¹": 158, "highest_vibration_at_Γ_without_the_longitudinal_shift_in_cm⁻¹": 908, "highest_vibration_at_Γ_with_the_longitudinal_shift_in_cm⁻¹": 908}, "structure": {"cell": {"a": 5.124, "c": 13.841}, "sites": [["Li", "6a", 0, 0, 0], ["Nb", "6a", 0, 0, 0.2182], ["O", "18b", 0.0455, 0.3436, 0.2813]], "relaxed_in": "r²SCANh", "starting_structure": "a measured one from the Crystallography Open Database"}, "notes_on_the_results": {"notes": ["Electronic permittivity ε∞, with the ions held: 4.72 in the plane of a and b and 4.46 along c, with a mean of 4.63. Well below the gap and above the vibrations, the mean gives a refractive index of 2.153, and the birefringence is 0.061, with the lower index for a field along c.", "Born charges in e, as means over directions: Li +1.14, Nb +6.90, O −2.68 (principal values −5.09, −1.57 and −1.38). For a shift and a field along c they are +1.03, +6.44 and −2.49.", "Static permittivity, with the ions free and the cell held: 39.0 in the plane of a and b and 23.3 along c, with a mean of 33.8. Of the 29.1 that the ions add to the mean, 13.2 comes from the vibration at 158 cm⁻¹ (kinetic energy 70% O and 27% Nb), 5.31 from that at 256 cm⁻¹ (65% O, 18% Nb and 18% Li) and 4.15 from that at 270 cm⁻¹ (86% O). The polar vibrations' mean frequency, weighted by what each adds and taken over inverse squares, is 203 cm⁻¹.", "Optical vibrations at Γ, without the longitudinal shift, run from 158 to 908 cm⁻¹, and number 27. The lowest one's kinetic energy is 70% O and 27% Nb, and the highest one's 99% O. With the field that a long polar wave brings, the polar vibrations reach 883 cm⁻¹ at most, so the highest frequency is still the 908 of one that isn't polar."]}, "run_times": {"this_calculation": ["Our DFT code, r²SCANh DFPT Γ-point phonons with their ground state (10 atoms, 4×4×4 k-mesh): 3.6 min on 16 vCPUs (AMD EPYC).", "Our DFT code, r²SCAN DFPT Γ-point phonons with their ground state (10 atoms, 4×4×4 k-mesh): 82 s on 4 vCPUs (AMD EPYC).", "Our DFT code, r²SCAN DFPT Γ-point phonons with their ground state (10 atoms, 108 k-points): 32 s on 16 vCPUs (AMD EPYC).", "Our DFT code, r²SCANh single point (10 atoms, 3×3×3 k-mesh): 22 s on 16 vCPUs (Intel Xeon).", "Our DFT code, r²SCANh DFPT permittivity and Born charges with their ground state, 2 runs (10 atoms): 1.7 min (3×3×3 k-mesh) and 4.8 min (108 k-points) on 16 vCPUs (Intel Xeon).", "Together these used 3.1 vCPU-hours."]}}